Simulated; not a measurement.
{"formula": "Fe(TeO3)F", "space_group": "P2_1/c", "property": "altermagnetism and spin splitting", "method": {"name": "r²SCAN+U (U = 2.5 eV on Fe)", "program": "dft", "known_error": "Its classing of a given order agreed with a second analysis for all 137 antiferromagnets in our tests, so it is as sure as the calculated order and structure."}, "notes": ["The values leave out spin–orbit coupling.", "The remaining notes are on the crystal's structure and ground state.", "In our tests on oxides, the gap in r²SCAN with a U missed measured ones by 0.5 eV on average, and was about as often too wide as too narrow.", "r²SCAN+U can choose the wrong magnetic order, or give one to a crystal that really has none."], "values": {"is_altermagnet": false, "largest_spin_moment_within_a_sphere_μB": 3.99, "best_other_order_less_best_altermagnet_meV_per_magnetic_atom": -9.1}, "structure": {"cell": {"a": 5.114, "b": 5.103, "c": 12.835, "beta": 105.42}, "sites": [["Fe", "4e", 0.1102, 0.2458, 0.072], ["Te", "4e", 0.3219, 0.1921, 0.832], ["O", "4e", 0.0762, 0.0787, 0.7031], ["O", "4e", 0.1221, 0.0651, 0.929], ["O", "4e", 0.4565, 0.11, 0.1569], ["F", "4e", 0.2372, 0.5627, 0.0099]], "relaxed_in": "r²SCAN+U (U = 2.5 eV on Fe)", "starting_structure": "a measured one from the Crystallography Open Database"}, "ground_state": {"method": "r²SCAN+U", "program": "dft", "energy_above_hull_meV_per_atom": 0, "magnetic_order": "antiferromagnetic"}, "notes_on_the_results": {"notes": ["In the calculated order, spins are opposed in all of the Fe–Fe pairs at 3.14 Å and in all at 3.21 Å. The real crystal's pattern can be another.", "It isn't an altermagnet, since an inversion takes one spin's atoms to the other's, which makes the two spins' bands the same at every k-point. Of the orders that were searched, the best altermagnet lies 9.1 meV per Fe higher. That compares the best order of each sort on the structure and k-points of the search's rougher runs, and so leaves out what each gains by relaxing."]}}